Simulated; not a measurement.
{"formula": "YIn3S6", "space_group": "P2_1/m", "property": "point defect", "of": {"defect": "In on S's site", "site": ["S", "2e", 0.1049, 0.25, 0.4515]}, "method": {"name": "r²SCAN supercell at one k-point, searched from several starting structures in PBEsol, corrected for its size, and set against HSE06's band edges", "program": "VASP 6.6.1, with our DFT code for the band edges and the permittivity, and pydefect 0.10.1 for the correction"}, "notes": ["The remaining notes are on the crystal's structure and ground state.", "The gap in r²SCAN is typically 20 to 30% too narrow, by our tests."], "caution": "Some of these results are doubtful; see the notes after them.", "structure": {"cell": {"a": 10.85, "b": 3.852, "c": 11.221, "beta": 111.95}, "sites": [["Y", "2e", 0.2019, 0.25, 0.051], ["In", "2e", 0.334, 0.25, 0.4387], ["In", "2e", 0.5962, 0.25, 0.1692], ["In", "2e", 0.9824, 0.25, 0.7048], ["S", "2e", 0.1049, 0.25, 0.4515], ["S", "2e", 0.2396, 0.25, 0.7976], ["S", "2e", 0.5616, 0.25, 0.3961], ["S", "2e", 0.5895, 0.25, 0.9283], ["S", "2e", 0.7606, 0.25, 0.7449], ["S", "2e", 0.9631, 0.25, 0.101]], "relaxed_in": "r²SCAN", "starting_structure": "a calculated one from the Alexandria database"}, "values": {"host_band_gap_eV": 1.98, "stable_charges": [3, 2, 1, 0, -1], "further_charges_may_be_stable": true, "transition_levels": [{"charges": "+3/+2", "above_valence_band_eV": 1.46, "below_conduction_band_eV": 0.51}, {"charges": "+2/+1", "above_valence_band_eV": 1.46, "below_conduction_band_eV": 0.51}, {"charges": "+1/0", "above_valence_band_eV": 1.6, "below_conduction_band_eV": 0.37}, {"charges": "0/-1", "above_valence_band_eV": 1.72, "below_conduction_band_eV": 0.25}], "formation_energy_with_fermi_level_at_valence_band_top_eV": {"+3": -2.59, "+2": -1.13, "+1": 0.33, "0": 1.94, "-1": 3.66}, "formation_energy_with_fermi_level_in_mid_gap_eV": null, "growth_for_these_energies": {"favours_the_defect": "most", "chemical_potentials_from_elements_at_0_K_eV": {"In": -0.38, "S": -1.03}, "in_equilibrium_with": ["the phases into which the crystal would decompose, in its place", "solid In₂S₃ from the Materials Project", "solid InS from the Materials Project"]}, "opposite_growth": {"chemical_potentials_from_elements_at_0_K_eV": {"In": -1.92, "S": 0.0}, "in_equilibrium_with": ["the phases into which the crystal would decompose, in its place", "elemental S", "solid In₂S₃ from the Materials Project"], "adds_to_formation_energy_eV": 2.57}, "unpaired_electrons": {"+3": 0, "+2": 1, "+1": null, "0": 1, "-1": 0}, "capture_of_a_carrier": {"charge_before": 2, "captures": "hole", "zero_phonon_line_eV": 1.46, "relaxation_energy_eV": 0.47, "mean_phonon_energy_meV": 25, "huang_rhys_factor": 19.2, "classical_barrier_to_nonradiative_capture_eV": 0.52, "emission_peak_if_radiative_eV": 0.99, "emission_width_at_300_K_eV": 0.38}}, "ground_state": {"method": "r²SCAN", "program": "our DFT code", "energy_above_hull_meV_per_atom": 34, "magnetic_order": "none"}, "notes_on_the_results": {"notes": ["From another starting structure this defect rearranged the whole cell, so a lower form exists, its energies are upper limits, and its levels may be wrong.", "Charges from +3 to −3 were calculated, in a supercell of 60 atoms whose images lie 10.8 Å apart. There, at one mean-value k-point, away from Γ, VASP relaxed 24 defect structures with PBEsol, and then, with r²SCAN, the best at each charge that the defect held. A relaxation stops, often at its first step in the second functional, once it is predicted to gain under 4 meV more in the first or 8 meV in the second, and that gain is counted. One that runs out of steps may have up to 50 meV left. The size correction (after Kumagai and Oba) uses a static permittivity of 17 to 22 by axis. Of three sites it is on the one that is lowest at a charge of −3, by 0.55 and 1.76 eV in PBEsol. Its other charges were started only there, and on another site its levels may differ. Of the six sites that S has, only three were calculated.", "Aligned by the mean electrostatic potential, HSE06's valence-band top lies 0.37 eV below r²SCAN's, and its conduction-band bottom 0.04 eV above r²SCAN's, whose gap is 1.57 eV with the supercell's settings. Unless it is said below, a deep level stays put while those edges move, so its depth changes by that edge's shift.", "At a charge of −1, it has 3 S at 2.69 to 3.22 Å and 3 In at 2.74 to 2.80 Å, where S had 3 In at 2.54 Å, and lies 0.3 Å off the site, and one S atom has moved 0.8 Å towards the defect's site. At a charge of 0, with one unpaired electron and 66% of the atoms' spin on three In and two S, it has 3 S at 2.68 to 3.13 Å and 3 In at 2.83 to 2.88 Å, where S had 3 In at 2.54 Å, and lies 0.4 Å off the site. At a charge of +1, it has 3 S at 2.67 to 2.99 Å and 3 In at 2.90 to 3.17 Å, where S had 3 In at 2.54 Å, and lies 0.6 Å off the site. At a charge of +2, with one unpaired electron and 31% of the atoms' spin on one In, it has 3 S at 2.65 to 2.86 Å and 3 In at 3.09 to 3.15 Å, where S had 3 In at 2.54 Å, and lies 0.7 Å off the site. At a charge of +3, it has 3 S at 2.63 to 2.79 Å and 1 In at 3.20 Å, where S had 3 In at 2.54 Å (of which 2 In are now 3.23 to 3.41 Å away), and lies 0.8 Å off the site.", "These energies put the crystal 34 meV per atom above its competing phases of other formulas, so it is taken as level with them, which narrows the chemical potentials' range or fixes them.", "At a charge of +2 the defect can capture a hole from the valence-band top, which frees 1.46 eV. The atoms then move, by 3.6 amu^½ Å in mass-weighted distance, and give 0.47 eV to phonons, so the emission peaks at 0.99 eV. Of that relaxation, 0.16 eV is the correction for the cell's size, mostly for the ions' polarisation beyond it. The motion and its forces are only those within the cell. By the forces that set off that motion, the phonons' mean energy is 25 meV, and so the Huang–Rhys factor is 19. That makes the band 0.25 eV wide at half its height in the cold, and 0.38 eV at 300 K. The two states' parabolas cross 0.52 eV up, which is the classical barrier to capture without light. Any error in HSE06's gap passes into these energies. Stiff modes rule the phonons' mean energy, so the Huang–Rhys factor is a lower bound. In our tests in GaN, this method's emission peaks were 0.15 to 0.9 eV too low.", "The spin isn't settled, since with two unpaired electrons the charge of +1 lies only about 0.08 eV higher than with none. Not every starting structure settled in the search for a distortion that traps an electron at a charge of +1, so a lower state at a charge of 0 may have been missed.", "These further numbers aren't settled. At a charge of 0 the search for a trapped electron found one that is bound by 0.21 eV, but its level reached the gap's other edge, where this method can't follow it. The distortion that traps the electron costs 0.47 eV, so that its light would peak at 1.29 eV.", "These numbers aren't settled, and are only for information. In mid-gap the formation energy came out at 0.37 eV.", "With the Fermi level at the valence-band top, the formation energy is 9.10 eV at a charge of −3. By these runs that charge is never stable, and in a larger cell the defect may not keep it.", "With the Fermi level less than 0.86 eV above the valence-band top its energy is below zero, so it would form until it had pushed the Fermi level back.", "The charges +2, +1 and 0 are stable by 0.07 eV at most, which is within this method's error, so they may not all be stable. No charge more positive than +3 was calculated, though it may reach one, so a level may be missing, and the formation energy too high. Each charge's spin was chosen at a k-point that splits degenerate levels, and in PBEsol unless another came close there, so a higher one may be the true one. Only the nearest neighbours are listed, so longer bonds may be left out.", "The remark that a lower form exists rests on a run at a charge of +5, beyond the charges that were calculated here. So a further charge may be stable, but that doesn't show a lower form at any of these."], "on_the_method": {"known_error": "This sort of defect wasn't checked systematically, but donors' levels deeper than 0.1 eV were 0.4 eV from measured ones on average, and anion vacancies' 0.6 eV; formation energies were 0.5 eV off for Schottky and Frenkel pairs, nearly all in halides, and a like calculation of neutral oxygen vacancies was 0.8 eV off."}}, "run_times": {"this_property": ["Our DFT code, r²SCAN single point (20 atoms, 24 k-points): 14 s on 4 vCPUs (Intel Xeon 6975P-C).", "Our DFT code, HSE06 single point with band energies (20 atoms, 30 k-points, bands at 3 k-points): 3.9 min on 16 vCPUs (AMD EPYC).", "Our DFT code, r²SCAN single point with band energies (20 atoms, 48 k-points, bands at 4 k-points): 21 s on 4 vCPUs (Intel Xeon).", "Our DFT code, r²SCAN DFPT Γ-point phonons, permittivity and Born charges with their ground state (20 atoms, 40 k-points, further k-points of its own for the field's response): 5.2 min on 4 vCPUs (AMD EPYC).", "pydefect, finite-size charge corrections, 32 runs: 2 to 3 s each on 4 vCPUs, summing to 66 s.", "Its runs, timed or not, include those on the perfect crystal, and any on an element, but not those behind its hull of competing phases."]}}